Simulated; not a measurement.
{"formula": "Pt3Zn7", "space_group": "C2/m", "property": "orbital make-up of the electronic states", "method": {"name": "r²SCAN, with Löwdin's projections of the states", "program": "our DFT code", "known_error": "In our tests on 61 crystals, our DFT code and VASP agreed within 0.05 eV on a centre and 1 point on a share nine times in ten, but another choice of orbitals often changes a share by 10 to 60% of itself, and typically moves a centre by 0.1 eV, or by 0.3 for an early metal's d and 0.7 for a metal's p."}, "notes": ["Our DFT code projects the states on free atoms' orbitals, made orthogonal by Löwdin's method, and our own script averages over energy, so counts and shares are approximate.", "A shell's centre is the mean energy of the middle 80% of its filled states, over all its element's atoms, and its marks are the means around their 10% and 90% points. Its count includes its share of the bonds, so a formally empty shell has one too.", "In our tests against measurement (in arXiv:1505.05245 and arXiv:2007.11150), r²SCAN put the d states of Zn and Cd 1.6 to 3.2 eV too high.", "Energies are from the Fermi level, and states are counted down to −12 eV, or −17 for Zn 3d. A shell may have gaps between its marks, so its centre is a mean and needn't be a level. Weight in a distant band can pull a mark far out, and the centre too.", "Densities of states are of both spins, and are converged to about 5%, except beside narrow peaks and in dips. Those at the Fermi level are averaged over about 0.1 eV, so beside a steep edge they take in its tail.", "These states are calculated without spin–orbit coupling, which would split Pt 5d."], "caution": "Some of these results are doubtful; see the notes after them.", "structure": {"cell": {"a": 13.905, "b": 3.858, "c": 5.387, "beta": 102.83}, "sites": [["Pt", "2a", 0, 0, 0], ["Pt", "4i", 0.1934, 0, 0.6232], ["Zn", "2c", 0, 0, 0.5], ["Zn", "4i", 0.2004, 0, 0.1178], ["Zn", "4i", 0.3944, 0, 0.6914], ["Zn", "4i", 0.4029, 0, 0.1963]], "relaxed_in": "r²SCAN", "starting_structure": "a calculated one from the Alexandria database"}, "values": {"filled_shells": {"Pt 5d": {"electrons_per_atom": 9.4, "centre_eV": -3.64, "lower_mark_eV": -6.2, "upper_mark_eV": -2.0}, "Zn 3d": {"electrons_per_atom": 10.0, "centre_eV": -7.8, "lower_mark_eV": -8.4, "upper_mark_eV": -7.0}}, "states_at_the_fermi_level_per_eV_per_atom": 0.3, "mean_states_per_eV_per_atom_in_ranges_from_the_fermi_level": {"−1.5 to 0 eV": 0.29, "−0.3 to 0 eV": 0.3, "0 to 0.3 eV": 0.28, "0 to 1.5 eV": 0.25}, "shares_at_the_fermi_level_percent": {"Pt 5d": 23, "Zn 3d": 2, "the rest": 75}, "states_at_the_fermi_level_per_eV_per_atom_of_its_element": {"Pt 5d": 0.22, "Zn 3d": 0.008}}, "ground_state": {"method": "r²SCAN", "program": "our DFT code", "energy_above_hull_meV_per_atom": 39, "magnetic_order": "none"}, "notes_on_the_results": {"notes": ["Within 1.5 eV of the Fermi level the density of states, per eV and atom and averaged over about 0.1 eV, is highest (0.34) at −0.85 eV. Within 1.5 eV of the Fermi level it is lowest (0.22) at the upper end of that range.", "The rest of the states lies in shells that aren't named, such as most elements' outer s, or in no orbital, as between the atoms. At the Fermi level it is so large that the named shells are a poor description. Most metals' empty p shells aren't projected on, so their neighbours' counts and shares take in part of that weight."]}, "run_times": {"this_property": ["Our DFT code, r²SCAN single point with density of states (10 atoms, 700 k-points, 4,212-point k-mesh for the density of states): 71 s on 16 vCPUs (AMD EPYC)."]}}